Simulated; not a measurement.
{"formula": "Zn2NiO4", "space_group": "Imma", "property": "surface energy and work function", "of": {"face": "(0 1 1)", "terminations": ["Ni, with Zn at 0.51 Å beneath it as cut", "Zn, with 3 O at 0.65 Å beneath it as cut"]}, "method": {"name": "r²SCAN on a slab", "program": "dft", "known_error": "In our r²SCAN tests on four faces of Fe and Ni, work functions were 0.25 to 1.0 eV too low, and Fe's mean surface energy matched measurement; other magnets' are untested."}, "notes": ["The slab was started in the crystal's magnetic order, and no other was tried at the face.", "The surface stress is rough: in our test on one face of a metal, it went from 0.8 to 1.9 N/m with the mesh and the thickness.", "The cut breaks 10.1 Ni–O (1.86 to 1.92 Å) and 6.8 Zn–O (1.92 Å) bonds per nm², for the two new faces together.", "The slab's two sides differ, so its energy and stress are their means, and any pair of numbers is in the order of the terminations.", "The slab's atoms weren't shaken in DFT, so any distortion that orders the orbitals at the face may have been missed. In our tests with a U on six faces whose ions have a choice of orbitals, shaking lowered two surface energies, by 12 and 23%.", "The slab is bare and stoichiometric. A learned potential (PET-OMat) chose its cut and starting positions, from which r²SCAN relaxed it, with its middle held. A reconstruction may have been missed, and no other thickness was tried.", "The remaining notes are on the crystal's structure and ground state.", "Without a U, r²SCAN can turn an insulating oxide or halide with moments into a metal.", "r²SCAN can give a metal moments that are too large, or that the real one lacks, and can choose the wrong order."], "caution": "Some of these results are doubtful; see the notes after them.", "values": {"mean_surface_energy_J_per_m2": 1.77, "work_function_eV": [3.74, 6.84], "mean_tensile_surface_stress_averaged_over_directions_N_per_m": -1.6, "outer_atoms_move_out_from_slab_middle_A": [{"Ni": -0.15}, {"Zn": -0.59}]}, "structure": {"cell": {"a": 5.752, "b": 5.781, "c": 8.505}, "sites": [["Zn", "4c", 0.25, 0.25, 0.25], ["Zn", "4e", 0, 0.25, 0.6441], ["Ni", "4a", 0, 0, 0], ["O", "8h", 0, 0.0133, 0.2191], ["O", "8i", 0.2187, 0.25, 0.9981]], "relaxed_in": "r²SCAN", "starting_structure": "a guess, made by putting other elements into another crystal's structure, and relaxing or resizing it with learned potentials", "slab": {"atoms": 42, "thickness_A": 14.3, "surface_cell": {"a": 5.75, "b": 5.89, "gamma": 60.8}}}, "ground_state": {"method": "r²SCAN", "program": "dft", "energy_above_hull_meV_per_atom": 41, "magnetic_order": "ferromagnetic", "kind_of_order_is_decided_in_this_method": false}, "notes_on_the_results": {"notes": ["In r²SCAN+U (U = 2.4 eV on Ni) the crystal is a metal. Here it's relaxed and cut without the U, which our slabs keep only for closed shells, or for magnets with a clear gap. The slab's d or f electrons may still have settled in other orbitals than the crystal's, which isn't checked directly.", "Another cut of this face gives 1.67 J/m².", "Another cut of this face gives 1.58 J/m², as the mean of its two sides.", "The remaining notes are on the crystal's structure and ground state.", "The magnetic order is undecided, since the lowest states are too close to rank with confidence."]}, "run_times": {"this_property": ["The learned potential PET-OMat, first guess at the structure, which DFT may not use (14 atoms): 13 s on 4 vCPUs (AMD EPYC).", "The learned potential PET-OMat, screening and relaxations of candidate slabs, 3 runs (at most 96 atoms): from 3.8 min (1 face) to 6.6 min (12 faces) on 16 vCPUs (AMD EPYC), summing to 15 min.", "r²SCAN relaxation in a fixed cell, 7 runs (spin-polarised, cell with vacuum): from 2.3 min (42 atoms, 49 k-points, 6 steps) to 11 min (84 atoms, 28 k-points, 7 steps) on 16 vCPUs, summing to 41 min.", "r²SCAN single point, 13 runs (spin-polarised): from 43 s (14 atoms, 1,400 k-points) to 5.4 min (84 atoms, 60 k-points, cell with vacuum) on 16 vCPUs, summing to 36 min.", "Together these used 25 vCPU-hours.", "These runs were for 7 cuts of its faces together."]}}